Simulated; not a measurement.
{"material": "amorphous SiO₂/largely crystalline HfO₂ with an oxide layer of 75% Sr and 25% Ho", "family": "dipole layers between amorphous silica and largely crystalline hafnia", "design": {"dopant": "Sr", "codopant": "Ho", "share": 25}, "added_cations_1e14_per_cm2": {"Ho": 1.81, "Sr": 5.44}, "method": "Learned potentials made this structure. NEP89 quenched the two films, and PET-MAD relaxed them, and then, with every mass set to 25 u, melted the middle of the stack at 5000 K, held it at 3200 K for 4.5 ps, cooled it to 1400 K in 9 ps and then to 100 K, and relaxed it. r²SCAN in our DFT code at 500 eV (PAW, Γ point, dipole correction) then relaxed it for up to 12 steps, towards 0.12 eV/Å. Atoms tagged 0 stayed where the potentials put them, and those tagged 2 moved as one body. The undoped stacks' and crystalline oxides' values were calculated beforehand in our DFT code, with the same PAW files. A threshold shift is the vacuum step of a blank, which is the same stack with a layer of HfO₂, less this stack's. The learned potential is poor for open 4f shells, so it melted Y in place of Ho, and only the DFT relaxation tells the two apart. There Ho is trivalent, with its 4f electrons held in the core, so their levels are left out of the gap.", "check_against_measurements": "This method missed its check: for six elements, differences between mean shifts were 0.32 V off, where 0.25 was allowed and predicting no change gives 0.44. That supports a large change's direction, and not its size. The other quantities are unchecked. No measured shift was compared for Ho. Measured with Sr alone, in other stacks: the most negative of five caps of unknown dose (Kirsch et al., Applied Physics Letters, 2008), whose shifts were 0.25 to 0.6 V in size (Sivasubramani et al., VLSI Symposium 2007).", "limits": "There is no silicon channel, gate metal or fixed charge, and the layer was put at the interface by hand. The potentials have no explicit long-range electrostatics. PET-MAD's energies favour large dipoles more than r²SCAN's do, so it probably exaggerates differences between layers. The slab's free faces can set its gap. The melt's height is fixed by an assumed volume for each oxide, which the added thickness mostly repeats.", "note": "This is one small glass. Its step scatters from glass to glass by 0.6 to 1.2 V, depending on the layer, so only the mean of many is a prediction. A state's shares are as our DFT code divides it among the atoms, and another division would give other shares.", "caution": "Some of these results are doubtful; see the notes after them.", "zero_of_the_shifts": "The blank only adds HfO₂ to HfO₂, which should shift nothing, yet its vacuum step lies 0.26 ± 0.05 V from that of the stack with no layer, for an unknown cause. So the zero of these shifts is unsure by about that much, and those from the blank were mostly more negative than the measured ones.", "threshold_shift_of_all_cells_V": {"mean": -0.954, "standard_error": 0.081, "cells": 128, "mean_from_the_stack_with_no_layer": -0.689}, "r2SCAN": {"vacuum_step_hafnia_less_silica_eV": -1.185, "slab_gap_eV": 3.962, "highest_filled_state_shares": {"Si": 0.01, "O": 0.95, "Hf": 0.03, "Ho": 0.0, "Sr": 0.01}, "lowest_empty_state_shares": {"Si": 0.0, "O": 0.39, "Hf": 0.61, "Ho": 0.0, "Sr": 0.0}, "threshold_shift_V": -0.61, "largest_force_left_eV_per_angstrom": 0.99, "dopants": {"Ho": {"effective_coordination_number": 4.85, "oxygen_bond_angstrom": 2.196, "share_of_its_oxygens_on_Si": 0.09, "share_of_its_oxygens_on_Hf": 0.82}, "Sr": {"effective_coordination_number": 5.08, "oxygen_bond_angstrom": 2.54, "share_of_its_oxygens_on_Si": 0.43, "share_of_its_oxygens_on_Hf": 0.52}}, "Si_O_Si_bridges": 46, "oxygens_on_one_Si": 5, "O_O_bonds": 0}, "structure_from_the_learned_potentials": {"cell_angstrom": [10.5, 10.5, 29.0], "elements": "Si O O Si O O Si O O O O O O O O O O O Si Si O Si O O O O Si Si O O Si O O Si Si O Si O Si Si O O O O Si Si O O O O O O O Si Si O O O Si Si Si O O Si O O O Si O O O Si O O O O Hf O O O O Hf O O O O Hf O O O O O O Hf O Hf O O Hf O O O O Hf Hf Hf Hf Hf O Hf Hf Hf Hf O Hf Hf Hf O Hf O O O O Hf O Hf O O O O O O O O O O Hf O O Hf O Hf O O O O O O Ho O Sr O Sr Ho O Sr Sr O O Sr Sr", "tags": "00100110100011011001000010011011101100100111100001101101110010010111010111121121111211222212122221221222112121112122112211122111221212221122211211111111111111111", "positions_angstrom": [[9.808, 4.388, 6.06], [6.827, 3.411, 7.854], [9.913, 6.894, 11.971], [0.954, 9.727, 6.507], [6.502, 7.398, 5.511], [4.954, 6.913, 9.923], [3.004, 4.514, 9.232], [2.878, 5.903, 8.416], [8.478, 7.733, 9.846], [0.759, 0.532, 5.522], [5.803, 4.938, 6.063], [9.678, 7.114, 7.515], [7.06, 7.538, 13.659], [4.309, 1.011, 11.642], [9.866, 4.404, 7.675], [3.023, 8.362, 9.222], [9.43, 1.427, 12.109], [4.779, 7.23, 7.348], [6.358, 0.833, 6.495], [8.651, 0.34, 11.196], [8.28, 4.0, 5.666], [10.03, 7.358, 5.952], [0.396, 3.266, 5.567], [7.738, 0.859, 7.394], [6.196, 4.697, 10.117], [0.888, 8.255, 5.826], [6.811, 3.658, 6.257], [9.673, 8.094, 10.884], [2.262, 9.973, 11.238], [4.859, 0.7, 7.211], [10.352, 4.026, 9.213], [2.421, 7.472, 11.774], [7.061, 0.306, 11.542], [3.263, 0.778, 7.646], [5.849, 3.432, 9.161], [3.589, 4.852, 10.773], [3.914, 7.117, 8.692], [10.159, 9.804, 7.529], [5.895, 1.5, 11.684], [6.037, 6.415, 6.707], [4.265, 3.652, 8.673], [0.025, 4.282, 12.233], [6.046, 2.193, 10.175], [1.506, 3.999, 9.215], [5.088, 5.607, 10.84], [0.844, 1.93, 6.372], [7.196, 6.24, 7.865], [6.655, 10.052, 5.514], [10.175, 5.834, 5.385], [1.779, 2.036, 11.327], [9.588, 5.267, 10.012], [2.39, 1.992, 6.935], [0.549, 8.376, 10.104], [2.877, 0.944, 10.851], [7.415, 8.677, 5.909], [9.228, 9.39, 11.781], [10.088, 2.811, 10.247], [3.16, 0.974, 9.25], [9.21, 0.554, 8.041], [8.287, 7.394, 8.283], [0.242, 2.516, 11.932], [6.299, 2.237, 5.651], [8.869, 8.301, 5.264], [2.116, 8.464, 10.571], [10.222, 1.77, 7.572], [8.019, 5.198, 12.393], [6.178, 2.169, 13.106], [6.839, 6.012, 13.263], [7.6, 8.695, 7.551], [8.982, 0.358, 9.62], [2.43, 9.941, 7.175], [9.452, 5.353, 11.632], [6.07, 2.557, 19.55], [7.336, 7.745, 17.64], [6.217, 5.406, 20.046], [6.248, 8.978, 23.725], [6.381, 4.013, 18.215], [2.753, 0.076, 20.07], [2.75, 8.981, 23.726], [9.8, 5.414, 19.991], [6.124, 9.65, 16.066], [9.908, 9.561, 17.403], [4.528, 5.091, 18.051], [4.494, 6.575, 21.722], [2.705, 3.127, 16.513], [1.078, 5.532, 17.992], [4.492, 2.578, 23.298], [9.746, 6.539, 23.683], [0.996, 9.3, 21.913], [2.746, 3.726, 23.736], [6.128, 7.944, 19.806], [6.244, 1.285, 23.669], [4.384, 8.004, 17.868], [2.746, 10.415, 22.193], [0.988, 1.33, 21.713], [6.248, 10.416, 22.196], [4.492, 1.325, 21.713], [8.384, 2.842, 18.534], [9.747, 10.419, 22.199], [9.748, 8.983, 23.731], [6.237, 2.994, 16.591], [4.497, 9.298, 21.907], [7.996, 1.329, 21.717], [4.498, 7.832, 23.303], [1.137, 1.381, 19.596], [7.922, 1.244, 19.585], [0.994, 2.577, 23.303], [2.632, 4.113, 18.191], [6.241, 3.726, 23.726], [0.898, 6.869, 19.56], [7.847, 6.875, 19.437], [9.701, 4.304, 18.145], [7.999, 7.832, 23.304], [9.649, 8.315, 15.887], [6.244, 5.166, 22.202], [2.745, 5.167, 22.209], [4.496, 6.655, 19.575], [8.058, 10.322, 18.168], [0.997, 7.834, 23.308], [9.744, 1.287, 23.674], [1.869, 6.807, 14.668], [0.697, 2.982, 18.531], [2.689, 7.933, 19.823], [9.746, 5.169, 22.21], [8.0, 6.578, 21.721], [2.784, 9.25, 18.33], [9.803, 0.559, 20.049], [1.178, 0.167, 18.006], [7.997, 4.052, 21.916], [8.0, 9.3, 21.911], [2.738, 5.398, 20.043], [2.746, 6.538, 23.679], [9.805, 0.49, 16.026], [2.742, 1.284, 23.664], [0.995, 4.053, 21.921], [6.249, 6.536, 23.674], [6.21, 9.327, 18.053], [9.66, 7.936, 19.254], [4.492, 4.049, 21.911], [7.994, 2.58, 23.303], [9.744, 3.728, 23.735], [4.521, 1.313, 19.66], [2.997, 2.596, 19.473], [0.992, 6.58, 21.725], [7.901, 5.345, 18.041], [1.205, 8.139, 17.662], [6.579, 5.188, 14.607], [5.422, 5.879, 12.373], [1.114, 1.749, 15.587], [4.391, 0.176, 18.012], [1.89, 9.033, 13.741], [0.682, 2.37, 13.56], [8.03, 9.523, 14.468], [0.394, 6.557, 16.073], [2.551, 0.254, 15.188], [5.74, 7.049, 15.884], [4.697, 1.286, 15.651], [9.851, 4.496, 16.184], [6.224, 0.077, 20.031], [7.873, 3.271, 14.721], [2.248, 5.341, 12.904]]}, "structure_after_r2SCAN": {"cell_angstrom": [10.5, 10.5, 29.0], "elements": "Si O O Si O O Si O O O O O O O O O O O Si Si O Si O O O O Si Si O O Si O O Si Si O Si O Si Si O O O O Si Si O O O O O O O Si Si O O O Si Si Si O O Si O O O Si O O O Si O O O O Hf O O O O Hf O O O O Hf O O O O O O Hf O Hf O O Hf O O O O Hf Hf Hf Hf Hf O Hf Hf Hf Hf O Hf Hf Hf O Hf O O O O Hf O Hf O O O O O O O O O O Hf O O Hf O Hf O O O O O O Ho O Sr O Sr Ho O Sr Sr O O Sr Sr", "tags": "00100110100011011001000010011011101100100111100001101101110010010111010111121121111211222212122221221222112121112122112211122111221212221122211211111111111111111", "positions_angstrom": [[9.808, 4.388, 6.06], [6.827, 3.411, 7.854], [9.829, 6.889, 12.01], [0.954, 9.727, 6.507], [6.502, 7.398, 5.511], [4.919, 6.879, 9.948], [2.996, 4.508, 9.221], [2.878, 5.903, 8.416], [8.449, 7.724, 9.848], [0.759, 0.532, 5.522], [5.803, 4.938, 6.063], [9.678, 7.114, 7.515], [7.068, 7.455, 13.318], [4.278, 0.956, 11.647], [9.866, 4.404, 7.675], [3.014, 8.365, 9.183], [9.423, 1.473, 12.03], [4.779, 7.23, 7.348], [6.358, 0.833, 6.495], [8.663, 0.364, 11.155], [8.28, 4.0, 5.666], [10.03, 7.358, 5.952], [0.396, 3.266, 5.567], [7.738, 0.859, 7.394], [6.176, 4.668, 10.105], [0.888, 8.255, 5.826], [6.811, 3.658, 6.257], [9.651, 8.064, 10.878], [2.232, 9.931, 11.182], [4.859, 0.7, 7.211], [10.376, 4.06, 9.182], [2.425, 7.385, 11.706], [7.068, 0.322, 11.528], [3.263, 0.778, 7.646], [5.837, 3.418, 9.143], [3.555, 4.797, 10.772], [3.914, 7.117, 8.692], [10.159, 9.804, 7.529], [5.856, 1.489, 11.617], [6.037, 6.415, 6.707], [4.265, 3.652, 8.673], [0.091, 4.254, 12.157], [6.005, 2.151, 10.122], [1.514, 3.963, 9.13], [5.045, 5.551, 10.842], [0.844, 1.93, 6.372], [7.196, 6.24, 7.865], [6.655, 10.052, 5.514], [10.175, 5.834, 5.385], [1.765, 2.005, 11.108], [9.662, 5.308, 10.001], [2.39, 1.992, 6.935], [0.529, 8.314, 10.098], [2.866, 0.884, 10.793], [7.415, 8.677, 5.909], [9.245, 9.414, 11.724], [10.059, 2.826, 10.17], [3.245, 0.925, 9.234], [9.21, 0.554, 8.041], [8.287, 7.394, 8.283], [0.275, 2.516, 11.784], [6.299, 2.237, 5.651], [8.869, 8.301, 5.264], [2.11, 8.395, 10.542], [10.222, 1.77, 7.572], [8.056, 5.032, 12.371], [6.064, 2.16, 13.043], [6.884, 5.889, 13.205], [7.6, 8.695, 7.551], [8.969, 0.356, 9.598], [2.43, 9.941, 7.175], [9.482, 5.32, 11.624], [5.89, 3.082, 18.869], [7.067, 8.127, 16.74], [5.915, 5.858, 19.182], [5.979, 9.446, 22.857], [6.1, 4.438, 17.394], [2.517, 0.591, 19.197], [2.481, 9.449, 22.859], [9.565, 5.828, 19.179], [5.697, 9.919, 15.226], [9.624, 9.927, 16.708], [4.282, 5.56, 17.144], [4.226, 7.043, 20.854], [2.467, 3.711, 15.499], [0.792, 5.923, 17.219], [4.224, 3.045, 22.431], [9.477, 7.007, 22.816], [0.728, 9.768, 21.046], [2.477, 4.194, 22.868], [5.856, 8.392, 18.937], [5.975, 1.752, 22.802], [4.084, 8.417, 17.029], [2.478, 10.883, 21.325], [0.72, 1.798, 20.846], [5.98, 10.884, 21.329], [4.223, 1.793, 20.845], [8.143, 3.185, 17.538], [9.479, 10.887, 21.332], [9.479, 9.451, 22.863], [5.753, 3.009, 16.134], [4.228, 9.766, 21.04], [7.728, 1.796, 20.849], [4.229, 8.299, 22.435], [0.899, 1.84, 18.787], [7.642, 1.678, 18.716], [0.725, 3.045, 22.436], [2.409, 4.606, 17.248], [5.972, 4.194, 22.858], [0.682, 7.344, 18.718], [7.566, 7.286, 18.589], [9.465, 4.69, 17.385], [7.73, 8.3, 22.436], [9.638, 8.826, 15.045], [5.976, 5.634, 21.334], [2.476, 5.635, 21.341], [4.189, 7.135, 18.722], [7.735, 10.688, 17.358], [0.728, 8.302, 22.44], [9.476, 1.755, 22.806], [1.791, 6.907, 14.395], [0.488, 3.288, 17.473], [2.44, 8.407, 18.956], [9.478, 5.637, 21.342], [7.731, 7.046, 20.853], [2.518, 9.757, 17.334], [9.524, 1.042, 19.204], [0.807, 0.557, 17.298], [7.728, 4.52, 21.048], [7.732, 9.768, 21.043], [2.482, 5.845, 19.16], [2.478, 7.006, 22.812], [9.426, 1.005, 15.455], [2.474, 1.752, 22.796], [0.727, 4.521, 21.054], [5.981, 7.004, 22.806], [5.911, 9.702, 17.232], [9.355, 8.366, 18.41], [4.223, 4.517, 21.043], [7.726, 3.048, 22.435], [9.475, 4.196, 22.868], [4.319, 1.824, 18.78], [2.768, 3.069, 18.484], [0.724, 7.048, 20.858], [7.689, 5.712, 17.301], [0.9, 8.525, 16.915], [6.544, 5.232, 14.618], [5.419, 5.732, 12.378], [0.937, 1.918, 15.379], [4.187, 0.595, 17.201], [1.581, 9.158, 13.532], [0.854, 2.295, 13.335], [7.684, 9.634, 13.93], [0.046, 6.901, 15.382], [2.341, 0.184, 15.192], [5.128, 7.374, 15.088], [4.481, 1.521, 14.741], [9.599, 4.889, 15.439], [5.949, 0.538, 19.181], [7.835, 3.106, 14.602], [2.324, 5.09, 13.054]]}, "notes_on_the_results": {"known_limit": "Where our DFT code holds a lanthanide's 4f shell in the core, it uses pslibrary's PAW files with an added f projector. That projector was set by agreement with VASP, so a repeat in VASP isn't wholly independent. "}, "run_times": ["melt and quench of 2 cells with the learned potential PET-MAD, 64 runs (161 atoms): 2,515 to 6,656 s each on 4 vCPUs (AMD EPYC, Intel Xeon).", "r²SCAN relaxation in our DFT code, 128 runs (161 atoms): 128 to 1,848 s each on 16 vCPUs (AMD EPYC, Intel Xeon).", "HSE06 single point in our DFT code, 4 runs (161 atoms): 502 to 836 s each on 16 vCPUs (AMD EPYC, Intel Xeon)."]}